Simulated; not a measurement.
{"formula": "BaSr3Ti4O12", "space_group": "P4/mmm", "property": "pair of antisites", "of": {"defect": "Ba and Sr on each other's sites", "charge": 0}, "method": {"name": "r²SCAN supercell, relaxed in a fixed cell", "program": "dft", "known_error": "It wasn't checked against measurement; in seven tests a larger cell changed it by up to 0.34 eV, and may change it by more where the two atoms aren't neighbours or leave their sites."}, "notes": ["Two nearby atoms of unlike elements, from among Ba, Sr and Ti, were exchanged in a supercell of 100 atoms that repeats every 8.8 Å, and all atoms were relaxed in the fixed cell.", "Only the neutral defect was calculated, though in a crystal with a gap a charged one may cost less.", "An element's sites are numbered in the order in which the structure lists them.", "The remaining notes are on the crystal's structure and ground state.", "The gap in r²SCAN is typically 20 to 30% too narrow, by our tests."], "structure": {"cell": {"a": 3.929, "c": 15.716}, "sites": [["Ba", "1a", 0, 0, 0], ["Sr", "1b", 0, 0, 0.5], ["Sr", "2g", 0, 0, 0.2524], ["Ti", "2h", 0.5, 0.5, 0.1288], ["Ti", "2h", 0.5, 0.5, 0.3762], ["O", "1c", 0.5, 0.5, 0], ["O", "1d", 0.5, 0.5, 0.5], ["O", "2h", 0.5, 0.5, 0.2522], ["O", "4i", 0, 0.5, 0.1305], ["O", "4i", 0, 0.5, 0.3762]], "relaxed_in": "r²SCAN", "starting_structure": "a calculated one from the Materials Project"}, "values": {"energy_to_exchange_two_nearby_atoms_eV": 0.09}, "ground_state": {"method": "r²SCAN", "program": "dft", "energy_above_hull_meV_per_atom": 4, "magnetic_order": "none"}, "notes_on_the_results": {"notes": ["The cheapest pair is Ba–Sr2 (3.97 Å), whose exchange takes 0.09 eV.", "The mean distance to the atoms that were nearest to each site goes from 2.82 to 2.79 Å with Sr on Ba's site (12 O, which end at 2.69 to 2.89 Å) and from 2.76 to 2.80 Å with Ba on Sr2's site (12 O).", "The crystal's gap in r²SCAN is 2.22 eV, and the swap leaves no level deep in it, and no free electrons or holes.", "The swap is set against the supercell relaxed without it, which lies 0.09 eV under the undistorted crystal. A learned potential (PET-OMat) gave DFT its first guesses, and found no other low minimum by pushing the atoms around this pair, leaving aside any in which it goes back. Also relaxed: Ba–Sr1 (7.86 Å), 0.04 eV higher. Further pairs were relaxed only with that potential, which puts Sr2–Ti1 (3.39 Å), Sr1–Ti2 (3.39 Å), Sr2–Ti2 (3.39 Å) and 3 more higher, though it can misrank them."]}, "run_times": {"this_property": ["The learned potential PET-OMat, relaxations of a supercell with an antisite pair (100 atoms, 8 defect positions): 97 s on 16 vCPUs (AMD EPYC).", "r²SCAN relaxation in a fixed cell, 3 runs (100 atoms, 9 k-points): from 82 s (5 steps) to 2.0 min (11 steps) on 16 vCPUs (AMD EPYC), summing to 4.9 min.", "r²SCAN single point, 7 runs (100 atoms): from 84 s to 1.9 min (both of those: 9 k-points, spin-polarised) on 16 vCPUs (AMD EPYC), summing to 11 min.", "r²SCAN single point, 2 runs (20 atoms): 21 s (45 k-points) and 30 s (90 k-points) on 4 vCPUs (AMD EPYC).", "Together these used 4.8 vCPU-hours.", "Its runs, timed or not, include those on the perfect crystal."]}}